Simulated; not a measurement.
{"material": "I4₁/amd Zr₉S₂(001) on I4₁/amd YSi₂(103)", "family": "joints between two conductors", "design": {"substrate": "YSi2", "film": "Zr9S2", "fit": 1}, "method": "One abrupt interface between two stoichiometric slabs in vacuum, at 0 K, with the film strained to the substrate. Indices are on the axes of each space group's standard setting. Each crystal was relaxed beforehand in r²SCAN+rVV10 in VASP. The learned potential PET-MAD ranked its faces and endings, and with D3 chose the arrangement, and but for magnetic metals and some other magnets set the film's thinning and inner displacements and each slab's far face, which DFT holds as they are. r²SCAN+rVV10 in our DFT code (PAW, 480 eV, dipole correction) relaxed up to 6 Å on each side of the interface, and the same atoms of each slab alone, for up to three pairs of endings. The values are those of the pair with the highest work of separation less the cost of its two cuts, which is the potential's less what the bare slabs gain in DFT.", "check_against_measurements": {"summary": "The works were compared with published values for 30 pairs. The 6 pairs of solid elements, whose values rest on estimated surface energies, were 0.27 J/m² off (root mean square), but the 24 of a metal on a carbide, nitride or boride, mostly measured as liquid drops and then raised by 28% (the median by which the solid metals' calculated surface energies exceed their liquids' measured surface tensions), were 1.3 J/m² too high on average, and their differences hardly beat predicting none (1.15 against 1.26 J/m²). The work functions of 41 faces, nearly all of elements, were 0.31 eV off, and 0.11 eV too low on average. Works between other compounds, and the distance, are unchecked. About a fifth of the library was added after this comparison: most of its magnets, ordered alloys and semimetals, every crystal of over 24 atoms, and those with Pr, Nd or a noble gas.", "properties": {"work of separation": {"bar": "missed, with an error in a change of 1.18 J/m², against a bar of 0.45 and 1.44 for predicting no change", "least_change_taken_as_resolved": "1.45 J/m²"}, "contact potential": {"bar": "missed, with an error in a change of 0.41 eV, against a bar of 0.30 and 0.82 for predicting no change", "least_change_taken_as_resolved": "0.45 eV"}}}, "warnings": ["Only those faces of Zr₉S₂ that have small cells were tried, so it may have one of lower energy.", "Nothing tests how far the two crystals would react in time, or whether this interface could be grown. Other faces, endings or oxygen contents can give very different values."], "caution": "Some of these results are doubtful; see the notes after them.", "substrate": {"formula": "YSi2", "space_group": "I4_1/amd", "lattice_lengths_A": [3.953, 3.953, 14.593], "face": "(103)", "cells_in_the_ending": 1, "outer_planes_before_relaxing": "Si, YSi at 0.8 Å, YSi at 1.6 Å, Si at 2.3 Å", "on_the_relaxed_bare_face": "each element's outermost atom lies at a depth of 0.0 Å for Si and 0.9 Å for Y", "bare_work_function_eV": 4.33}, "film": {"formula": "Zr9S2", "space_group": "I4_1/amd", "lattice_lengths_A": [9.785, 9.785, 19.189], "face": "(001)", "cells_in_the_ending": 1, "outer_planes_before_relaxing": "Zr₂, Zr₅ at 0.9 Å, Zr at 1.2 Å, Zr₂ at 2.0 Å", "on_the_relaxed_bare_face": "each element's outermost atom lies at a depth of 0.0 Å for Zr and 3.2 Å for S", "note": "The lattice lengths are the unstrained crystal's, and the bare levels the strained film's.", "bare_work_function_eV": 3.69}, "fit": "2 cells of Zr₉S₂(001) on 5 of YSi₂(103), with [1-10] along [3-5-1], in 185.8 Å² and 252 atoms; the film is strained by +1.0% and −3.9% in the plane and +1.5% along its normal", "values": {"work_of_separation_J_per_m2": 3.33, "shortest_distance_across_A": 2.6, "contact_potential_eV": -0.64}, "standard_errors": {}, "definitions": {"work_of_separation_J_per_m2": "The energy to part the interface into two relaxed slabs, with the film still strained.", "shortest_distance_across_A": "The shortest distance between an atom of the substrate and one of the film.", "contact_potential_eV": "The film's work function less the substrate's, on the bare faces that join."}, "search": ["the learned potential PET-MAD, with D3's dispersion, relaxed 32 placings of 2 pairs of endings, and has a work of separation of 3.36 J/m² for this one", "YSi₂ ends, before relaxing and in one cell of its face, in Si, YSi at 0.8 Å, YSi at 1.6 Å, Si at 2.3 Å", "Zr₉S₂ ends, before relaxing and in one cell of its face, in Zr₂, Zr₅ at 0.9 Å, Zr at 1.2 Å, Zr₂ at 2.0 Å"], "other_endings": ["in the same DFT with Zr₉S₂ ending in Zr₂, Zr₂ at 0.7 Å, S₄ at 1.1 Å, Zr₂ at 1.4 Å, which ranks 1.10 J/m² behind: contact potential −0.71 eV and work of separation 2.24 J/m², with a bare work function of 3.61 eV for Zr₉S₂ and Zr–Si nearest across (its joined cell's furthest atom, of Si, moved 1.58 Å; less sure, for a rearranged joined cell and the start of a reaction or of mixing)"], "bonding": "shortest distance across 2.60 Å (Zr–Si, the film's atom first); contacts within 1.17 times their covalent radii and 0.7 Å of both atoms' shortest: Zr–Si 32.8 per nm² at 2.60–3.29 Å, Zr–Y 4.3 per nm² at 3.17–3.51 Å", "structure": {"cell_A": [[-9.882, -9.402, 0.0], [9.882, -9.402, 0.0], [0.0, 0.0, 40.32]], "symbols": "Si Si Y Y Si Si Si Si Y Y Si Si Si Si Y Y Si Si Si Si Y Y Si Si Si Si Y Y Si Si Si Si Y Y Si Si Si Si Y Y Si Si Si Si Y Y Si Si Si Si Y Y Si Si Si Si Y Y Si Si Si Si Y Y Si Si Si Si Y Y Si Si Si Si Y Y Si Si Si Si Y Y Si Si Si Si Y Y Si Si Si Si Y Y Si Si Si Si Y Y Si Si Si Si Y Y Si Si Si Si Y Y Si Si Si Si Y Y Si Si Zr Zr Zr Zr S S S S Zr Zr Zr Zr Zr Zr Zr Zr Zr Zr Zr Zr Zr Zr Zr Zr Zr Zr S S S S Zr Zr Zr Zr Zr Zr Zr Zr Zr Zr Zr Zr Zr Zr Zr Zr Zr Zr S S S S Zr Zr Zr Zr Zr Zr Zr Zr Zr Zr Zr Zr Zr Zr Zr Zr Zr Zr S S S S Zr Zr Zr Zr Zr Zr Zr Zr Zr Zr Zr Zr Zr Zr Zr Zr Zr Zr S S S S Zr Zr Zr Zr Zr Zr Zr Zr Zr Zr Zr Zr Zr Zr Zr Zr Zr Zr S S S S Zr Zr Zr Zr Zr Zr Zr Zr Zr Zr Zr Zr Zr Zr", "substrate_atoms": 120, "positions_from_the_learned_potential_A": [[3.95, -14.22, 7.16], [3.95, -10.13, 7.73], [-3.96, -6.89, 8.01], [5.92, -12.37, 8.62], [5.93, -9.16, 8.56], [3.95, -14.57, 9.42], [-5.93, -7.44, 10.19], [3.95, -12.82, 10.96], [3.95, -9.67, 10.94], [-3.95, -5.61, 11.73], [5.93, -11.85, 11.7], [-5.93, -7.84, 12.46], [5.93, -10.06, 13.2], [-6.23, -6.04, 14.02], [3.96, -12.38, 13.93], [-3.97, -8.35, 14.59], [-4.04, -5.28, 14.63], [5.91, -10.59, 15.48], [5.92, -12.95, 16.16], [-7.58, -8.33, 17.49], [3.7, -15.06, 16.9], [3.88, -11.13, 17.59], [-4.39, -7.96, 17.36], [-4.06, -4.15, 18.42], [-1.98, -4.82, 7.16], [7.91, -10.13, 7.73], [-0.0, -6.89, 8.01], [-0.01, -2.96, 8.62], [0.0, -18.56, 8.56], [-1.98, -5.17, 9.42], [-1.98, -7.44, 10.19], [-1.98, -3.41, 10.96], [7.9, -9.67, 10.94], [-0.0, -5.61, 11.73], [-0.0, -2.45, 11.7], [-1.98, -7.84, 12.46], [0.0, -0.66, 13.2], [-1.86, -6.08, 14.05], [-2.0, -2.99, 13.94], [0.05, -8.3, 14.64], [-0.02, -4.88, 15.18], [-0.08, -1.31, 15.47], [-0.16, -4.04, 18.17], [-2.91, -8.55, 19.02], [-2.17, -5.94, 17.02], [7.84, -11.31, 17.69], [-0.74, -8.1, 19.76], [0.42, -6.02, 19.24], [1.97, -4.82, 7.16], [-7.91, -10.13, 7.73], [3.95, -6.89, 8.01], [-5.94, -12.37, 8.62], [-5.93, -9.16, 8.56], [1.97, -5.17, 9.42], [1.97, -7.44, 10.19], [1.97, -3.41, 10.96], [-7.91, -9.67, 10.94], [3.95, -5.61, 11.73], [-5.93, -11.85, 11.7], [1.98, -7.84, 12.46], [-5.93, -10.06, 13.2], [1.84, -6.0, 13.99], [1.95, -2.95, 13.93], [4.03, -8.25, 14.68], [3.99, -5.19, 14.64], [-6.0, -10.36, 15.58], [-5.93, -12.77, 16.1], [2.0, -8.68, 16.84], [2.18, -5.69, 16.94], [1.84, -1.93, 17.52], [4.15, -7.85, 17.66], [4.0, -3.81, 18.45], [-0.01, -14.22, 7.16], [-0.0, -10.13, 7.73], [1.97, -16.29, 8.01], [1.97, -12.37, 8.62], [1.98, -9.16, 8.56], [-0.0, -14.57, 9.42], [-0.01, -16.84, 10.19], [-0.0, -12.82, 10.96], [-0.0, -9.67, 10.94], [1.97, -15.01, 11.73], [1.97, -11.85, 11.7], [0.0, -17.24, 12.46], [1.98, -10.06, 13.2], [0.93, -14.93, 14.69], [-0.03, -12.24, 13.87], [-7.97, -8.39, 14.65], [1.86, -12.92, 15.97], [1.97, -10.59, 15.43], [1.7, -12.97, 18.24], [-0.08, -18.33, 17.1], [0.04, -15.37, 17.64], [-0.05, -10.55, 17.7], [2.47, -16.42, 19.49], [3.24, -10.71, 20.61], [-3.96, -14.22, 7.16], [-3.95, -10.13, 7.73], [-1.98, -16.29, 8.01], [-1.98, -12.37, 8.62], [-1.97, -9.16, 8.56], [-3.96, -14.57, 9.42], [5.92, -7.44, 10.19], [-3.96, -12.82, 10.96], [-3.96, -9.67, 10.94], [-1.98, -15.01, 11.73], [-1.98, -11.85, 11.7], [5.93, -7.84, 12.46], [-1.98, -10.06, 13.2], [6.11, -6.0, 13.98], [-3.92, -12.32, 13.94], [7.98, -8.28, 14.76], [-1.55, -14.66, 14.9], [-1.92, -10.4, 15.49], [-1.9, -12.72, 16.22], [6.25, -8.8, 17.09], [-3.82, -14.99, 16.85], [-3.91, -11.03, 17.43], [-1.77, -17.12, 19.82], [-1.8, -12.78, 18.62], [-4.62, -9.15, 33.16], [5.26, -6.47, 33.15], [-1.62, -17.21, 32.95], [2.26, -7.81, 32.95], [-6.99, -10.33, 32.96], [-2.25, -10.32, 32.96], [-2.25, -14.69, 32.97], [2.88, -5.29, 32.97], [0.31, -5.44, 32.31], [0.32, -0.77, 32.32], [2.21, -3.11, 31.64], [-1.58, -12.51, 31.64], [-4.62, -11.16, 31.23], [-4.63, -13.86, 31.23], [5.26, -7.81, 30.42], [-2.19, -9.55, 30.37], [-2.2, -15.46, 30.38], [2.83, -6.07, 30.38], [-7.04, -9.56, 30.37], [0.32, -17.21, 30.41], [0.32, -4.5, 29.37], [0.32, -1.72, 29.37], [-6.31, -12.52, 28.99], [-2.94, -12.51, 28.99], [-4.6, -9.88, 28.19], [5.23, -5.74, 28.2], [2.57, -5.26, 27.91], [-1.94, -14.64, 27.9], [-1.93, -10.36, 27.9], [-7.3, -10.38, 27.9], [-2.4, -7.78, 27.54], [-6.85, -7.83, 27.54], [0.32, -15.59, 26.8], [0.31, -9.43, 26.8], [1.74, -3.12, 26.48], [-1.11, -12.49, 26.48], [-4.62, -12.51, 25.6], [-2.81, -10.13, 25.46], [-6.44, -10.18, 25.47], [3.45, -5.49, 25.47], [-2.81, -14.83, 25.47], [5.26, -7.81, 25.32], [-1.16, -7.83, 24.46], [-8.11, -7.79, 24.44], [0.36, -14.16, 24.05], [0.3, -10.89, 24.25], [2.99, -3.13, 23.44], [-2.3, -12.48, 23.25], [-1.9, -15.06, 23.07], [2.51, -5.68, 23.04], [-7.16, -9.97, 23.06], [-1.89, -9.93, 22.96], [-4.56, -10.45, 22.79], [5.23, -5.13, 22.79], [-2.93, -7.85, 21.76], [-6.36, -7.84, 21.89], [0.37, -16.07, 21.45], [0.52, -9.61, 21.62], [0.21, -2.97, 20.74], [2.61, -4.91, 20.54], [-7.05, -11.25, 20.77], [-2.14, -10.75, 20.42], [-2.04, -14.5, 20.6], [-4.33, -12.59, 20.49], [-5.59, -9.31, 19.42], [5.05, -6.27, 19.82], [5.26, -9.15, 33.16], [-4.62, -6.47, 33.15], [-1.62, -7.8, 32.95], [-7.62, -7.81, 32.95], [2.89, -10.33, 32.96], [7.63, -10.32, 32.96], [-2.25, -5.29, 32.97], [2.88, -14.69, 32.97], [0.31, -14.84, 32.31], [0.32, -10.17, 32.32], [2.21, -12.51, 31.64], [-1.58, -3.11, 31.64], [5.26, -11.16, 31.23], [-4.63, -4.46, 31.23], [-4.62, -7.81, 30.42], [7.69, -9.55, 30.37], [-2.2, -6.06, 30.38], [2.83, -15.47, 30.38], [2.84, -9.56, 30.37], [0.32, -7.81, 30.41], [0.32, -13.91, 29.37], [0.32, -11.12, 29.37], [3.57, -12.52, 28.99], [-2.94, -3.1, 28.99], [5.29, -9.88, 28.19], [-4.65, -5.74, 28.2], [2.57, -14.66, 27.91], [-1.94, -5.23, 27.9], [7.95, -10.36, 27.9], [2.58, -10.38, 27.9], [7.49, -7.78, 27.54], [3.03, -7.83, 27.54], [0.32, -6.19, 26.8], [-9.57, -9.43, 26.8], [1.74, -12.53, 26.48], [-1.11, -3.09, 26.48], [5.26, -12.51, 25.6], [7.07, -10.13, 25.46], [3.45, -10.18, 25.47], [3.45, -14.89, 25.47], [-2.81, -5.43, 25.47], [-4.62, -7.81, 25.32], [-1.07, -17.16, 24.52], [1.71, -7.8, 24.54], [0.28, -4.7, 24.16], [0.36, -1.32, 23.8], [2.92, -12.43, 23.16], [-2.26, -3.09, 23.22], [-1.92, -5.71, 22.94], [2.58, -15.02, 22.91], [2.51, -9.88, 23.22], [7.88, -9.87, 23.2], [5.26, -10.42, 22.88], [-4.59, -5.17, 22.7], [6.71, -7.74, 22.24], [3.6, -7.85, 22.08], [0.33, -6.62, 21.83], [-9.07, -9.17, 19.71], [0.39, -12.52, 20.5], [2.98, -13.95, 20.38], [2.17, -8.22, 19.46], [8.02, -10.3, 20.83], [-1.97, -4.92, 20.35], [5.57, -12.22, 20.62], [5.49, -9.23, 19.76], [-4.6, -6.4, 19.7]], "relaxed_positions_A": [[3.95, -14.22, 7.16], [3.95, -10.13, 7.73], [-3.96, -6.89, 8.01], [5.92, -12.37, 8.62], [5.93, -9.16, 8.56], [3.95, -14.57, 9.42], [-5.93, -7.44, 10.19], [3.95, -12.82, 10.96], [3.95, -9.67, 10.94], [-3.95, -5.61, 11.73], [5.93, -11.85, 11.7], [-5.93, -7.84, 12.46], [5.93, -10.06, 13.2], [-6.12, -6.04, 14.02], [3.94, -12.39, 13.91], [-3.97, -8.33, 14.58], [-3.91, -5.3, 14.64], [5.91, -10.62, 15.46], [5.86, -12.95, 16.18], [-7.46, -8.36, 17.54], [3.68, -15.03, 16.9], [3.88, -11.1, 17.54], [-4.54, -8.03, 17.37], [-4.07, -4.14, 18.43], [-1.98, -4.82, 7.16], [7.91, -10.13, 7.73], [-0.0, -6.89, 8.01], [-0.01, -2.96, 8.62], [0.0, -18.56, 8.56], [-1.98, -5.17, 9.42], [-1.98, -7.44, 10.19], [-1.98, -3.41, 10.96], [7.9, -9.67, 10.94], [-0.0, -5.61, 11.73], [-0.0, -2.45, 11.7], [-1.98, -7.84, 12.46], [0.0, -0.66, 13.2], [-1.64, -6.0, 14.2], [-2.02, -2.97, 13.92], [0.06, -8.36, 14.6], [-0.07, -4.34, 15.71], [-0.05, -1.31, 15.47], [-0.21, -4.05, 18.1], [-2.94, -8.52, 19.0], [-2.23, -5.99, 17.06], [7.84, -11.27, 17.66], [-0.78, -8.05, 19.83], [0.38, -5.96, 19.27], [1.97, -4.82, 7.16], [-7.91, -10.13, 7.73], [3.95, -6.89, 8.01], [-5.94, -12.37, 8.62], [-5.93, -9.16, 8.56], [1.97, -5.17, 9.42], [1.97, -7.44, 10.19], [1.97, -3.41, 10.96], [-7.91, -9.67, 10.94], [3.95, -5.61, 11.73], [-5.93, -11.85, 11.7], [1.98, -7.84, 12.46], [-5.93, -10.06, 13.2], [1.71, -5.96, 14.07], [1.98, -2.95, 13.91], [4.01, -8.29, 14.66], [3.94, -5.25, 14.64], [-5.99, -10.41, 15.52], [-5.9, -12.82, 16.1], [1.98, -8.69, 16.85], [2.2, -5.73, 16.94], [1.86, -1.94, 17.52], [4.13, -7.87, 17.67], [4.01, -3.87, 18.44], [-0.01, -14.22, 7.16], [-0.0, -10.13, 7.73], [1.97, -16.29, 8.01], [1.97, -12.37, 8.62], [1.98, -9.16, 8.56], [-0.0, -14.57, 9.42], [-0.01, -16.84, 10.19], [-0.0, -12.82, 10.96], [-0.0, -9.67, 10.94], [1.97, -15.01, 11.73], [1.97, -11.85, 11.7], [0.0, -17.24, 12.46], [1.98, -10.06, 13.2], [1.22, -14.8, 14.72], [-0.03, -12.23, 13.88], [-7.95, -8.37, 14.67], [1.8, -12.88, 16.06], [1.99, -10.57, 15.44], [1.74, -13.0, 18.32], [0.02, -18.3, 17.05], [0.02, -15.32, 17.7], [0.0, -10.67, 17.67], [2.43, -16.44, 19.55], [3.13, -10.71, 20.57], [-3.96, -14.22, 7.16], [-3.95, -10.13, 7.73], [-1.98, -16.29, 8.01], [-1.98, -12.37, 8.62], [-1.97, -9.16, 8.56], [-3.96, -14.57, 9.42], [5.92, -7.44, 10.19], [-3.96, -12.82, 10.96], [-3.96, -9.67, 10.94], [-1.98, -15.01, 11.73], [-1.98, -11.85, 11.7], [5.93, -7.84, 12.46], [-1.98, -10.06, 13.2], [6.12, -6.0, 14.0], [-3.93, -12.32, 13.93], [7.92, -8.37, 14.72], [-1.4, -14.71, 14.88], [-1.92, -10.37, 15.5], [-1.86, -12.75, 16.22], [6.2, -8.84, 17.07], [-3.81, -14.96, 16.84], [-3.93, -11.04, 17.42], [-1.81, -17.14, 19.85], [-1.83, -12.78, 18.64], [-4.63, -9.15, 33.19], [5.25, -6.47, 33.18], [-1.63, -17.2, 32.99], [2.25, -7.81, 32.99], [-7.01, -10.33, 32.99], [-2.26, -10.32, 32.99], [-2.26, -14.69, 33.0], [2.87, -5.29, 33.0], [0.3, -5.44, 32.34], [0.3, -0.77, 32.35], [2.19, -3.11, 31.67], [-1.59, -12.51, 31.67], [-4.63, -11.15, 31.26], [-4.64, -13.86, 31.27], [5.25, -7.81, 30.45], [-2.2, -9.55, 30.4], [-2.21, -15.46, 30.41], [2.82, -6.07, 30.41], [-7.06, -9.56, 30.4], [0.31, -17.21, 30.44], [0.31, -4.5, 29.4], [0.31, -1.72, 29.41], [-6.32, -12.51, 29.02], [-2.95, -12.5, 29.02], [-4.61, -9.88, 28.22], [5.22, -5.73, 28.23], [2.55, -5.26, 27.94], [-1.95, -14.64, 27.93], [-1.94, -10.36, 27.93], [-7.31, -10.38, 27.93], [-2.41, -7.78, 27.58], [-6.86, -7.83, 27.57], [0.31, -15.59, 26.83], [0.3, -9.43, 26.83], [1.73, -3.12, 26.52], [-1.12, -12.49, 26.51], [-4.63, -12.5, 25.63], [-2.82, -10.13, 25.5], [-6.45, -10.18, 25.5], [3.44, -5.48, 25.5], [-2.82, -14.83, 25.5], [5.25, -7.81, 25.35], [-1.18, -7.82, 24.47], [-8.12, -7.77, 24.48], [0.31, -14.18, 24.07], [0.28, -10.9, 24.29], [3.0, -3.14, 23.48], [-2.35, -12.48, 23.27], [-1.94, -15.07, 23.11], [2.51, -5.68, 23.07], [-7.18, -9.99, 23.08], [-1.92, -9.93, 22.99], [-4.58, -10.45, 22.79], [5.22, -5.13, 22.78], [-2.92, -7.83, 21.77], [-6.38, -7.84, 21.94], [0.37, -16.07, 21.51], [0.49, -9.55, 21.71], [0.21, -3.03, 20.7], [2.65, -4.9, 20.56], [-7.06, -11.3, 20.79], [-2.17, -10.71, 20.44], [-2.02, -14.5, 20.65], [-4.31, -12.64, 20.48], [-5.56, -9.33, 19.53], [5.12, -6.34, 19.81], [5.25, -9.15, 33.19], [-4.63, -6.47, 33.18], [-1.63, -7.8, 32.99], [-7.64, -7.81, 32.99], [2.88, -10.33, 32.99], [7.62, -10.32, 32.99], [-2.26, -5.29, 33.0], [2.87, -14.69, 33.0], [0.3, -14.84, 32.34], [0.3, -10.17, 32.35], [2.19, -12.51, 31.67], [-1.59, -3.1, 31.67], [5.25, -11.15, 31.26], [-4.64, -4.46, 31.27], [-4.63, -7.81, 30.45], [7.68, -9.55, 30.4], [-2.21, -6.05, 30.41], [2.82, -15.47, 30.41], [2.83, -9.56, 30.4], [0.31, -7.81, 30.44], [0.31, -13.9, 29.4], [0.31, -11.12, 29.41], [3.56, -12.51, 29.02], [-2.95, -3.1, 29.02], [5.27, -9.88, 28.22], [-4.66, -5.73, 28.23], [2.55, -14.66, 27.94], [-1.95, -5.23, 27.93], [7.94, -10.36, 27.93], [2.57, -10.38, 27.93], [7.47, -7.78, 27.58], [3.02, -7.83, 27.57], [0.31, -6.19, 26.83], [-9.58, -9.43, 26.83], [1.73, -12.52, 26.52], [-1.12, -3.09, 26.51], [5.25, -12.5, 25.63], [7.06, -10.13, 25.5], [3.43, -10.18, 25.5], [3.44, -14.89, 25.5], [-2.82, -5.43, 25.5], [-4.63, -7.81, 25.35], [-1.08, -17.17, 24.55], [1.73, -7.8, 24.56], [0.28, -4.71, 24.21], [0.34, -1.3, 23.82], [2.88, -12.42, 23.16], [-2.34, -3.1, 23.3], [-1.95, -5.68, 22.98], [2.55, -15.0, 22.94], [2.52, -9.88, 23.24], [7.82, -9.89, 23.21], [5.21, -10.44, 22.88], [-4.61, -5.14, 22.72], [6.71, -7.76, 22.26], [3.57, -7.85, 22.05], [0.32, -6.55, 21.86], [-9.13, -9.16, 19.71], [0.41, -12.45, 20.61], [2.99, -13.97, 20.44], [2.1, -8.2, 19.47], [8.02, -10.38, 20.86], [-2.03, -4.87, 20.38], [5.55, -12.19, 20.64], [5.45, -9.26, 19.77], [-4.64, -6.41, 19.74]], "largest_force_eV_per_A": 0.067}, "notes_on_the_results": {"warnings": ["The joined cell has rearranged, moving an atom of Si in YSi₂ by 3.1 Å and an atom of Zr in Zr₉S₂ by 2.9 Å, and another search could end elsewhere.", "The crystals have begun to react or mix, and the values include that. These atoms have lost at least half of their shortest bonds to their own crystal, and are bonded to the other: 4 Si of YSi₂ (from Si to Zr) and 1 Zr of Zr₉S₂ (from S to Si)."]}, "run_times": ["structure search with the learned potential PET-MAD and D3 (252 atoms): 525 s on 16 vCPUs (Intel Xeon).", "r²SCAN+rVV10 relaxation of a slab in our DFT code, 5 runs (120 to 252 atoms): 116 to 1,889 s each on 16 vCPUs (AMD EPYC, Intel Xeon).", "r²SCAN+rVV10 single point of a slab in our DFT code, 5 runs (120 to 252 atoms): 24 to 353 s each on 16 vCPUs (AMD EPYC, Intel Xeon)."]}